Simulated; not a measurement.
{"material": "A monolayer of AlInS₂Se (S–Al–Se–In–S from the bottom), of α-In₂Se₃'s type", "series": ["Monolayers of α-In₂Se₃'s type, with X–Al–Se–In–X from the bottom: the element X changes", "Monolayers of α-In₂Se₃'s type, with S–X–Se–In–S from the bottom: the element X changes", "Monolayers of α-In₂Se₃'s type, with S–Al–X–In–S from the bottom: the element X changes", "Monolayers of α-In₂Se₃'s type, with S–Al–Se–X–S from the bottom: the element X changes"], "method": "Plane-wave PAW DFT in VASP, with static nuclei and a dipole correction, for a free-standing layer. It's relaxed in r²SCAN+rVV10 at 500 eV and 9×9 k-points, and everything is relaxed again in each of r²SCAN, PBEsol and LDA. The polar form's lattice is relaxed. HSE06 gives single points on the r²SCAN+rVV10 structures, at 350 eV and 9×9 k-points. Levels are generalised Kohn–Sham ones, on the mesh and the lines of symmetry, or for HSE06 on its mesh and at the main method's edges and valleys. Spin–orbit coupling is left out unless it's named, and starts with spin were tried in r²SCAN+rVV10. The layer's type of structure is assumed, and it may never have been made in that form. The polar form is tested by shaking it and relaxing it again without symmetry, in one cell. A reversal is the same in every cell, on the polar form's lattice. Its path is a climbing-image elastic band without symmetry, by way of the lowest of several forms that lie midway between the polarities. Any other of those that lies under that band's top gets a band too, and the lowest top, to within 1%, is the barrier. It's tested for a lower way beside it, by its curvatures or, if it's a midway form, by a shake. HSE06's barrier is the summit of a curve through its energies and slopes at every point of r²SCAN+rVV10's path, and not its own saddle's. Real layers switch by nuclei and moving walls, so the barrier gives no coercive field or Curie temperature. The FFT grids are set by hand, so that compared runs share them, and VASP warns wherever one is under its accurate size.", "definitions": "The cell is hexagonal, with 5 atoms. In the polar form the planes are stacked as AbBcA from the bottom, so that the lower metal is fourfold and the upper one sixfold, and reversal swaps those. The polar shift is the middle anion's height over the metals' mean. A metal counts as sixfold if its second distance to that anion is under 1.38 times its first, unless both metals' are over 1.3 times and they have slid over 0.3 of the lattice constant from the stacking AbCaB. The potential's step is the electrostatic potential in the vacuum above less that below, and so is positive where the dipole points up. An electron's vacuum level is that much higher below than above. The polarisation is the dipole per area, which is ε₀ times the step. The barrier is the top of the path over the polar form, with that form's lattice held.", "known_errors": ["Against measurements, r²SCAN+rVV10's mean absolute error, as a share of their mean, is 0.4% for lattice constants (16 values; 8% in changes between like cases, with 15 of 16 the right way; mark met); 21% for polar displacements in the types of NbOI₂ and CuInP₂S₆ (8 values, mostly too low; 33% in changes between like cases, with 5 of 5 the right way; mark missed); 5% for the metals' pairing in NbOI₂'s type (3 values, mostly too high; 16% in changes between like cases, with 3 of 3 the right way; mark met); and it's right on whether one cell is polar, antipolar or centred for 17 of 17 compounds (mark met). The marks are our own, and were set beforehand. Nearly all those measurements are of bulk crystals, and some at room temperature. They don't include the lattices of SnS, SnSe, GeS or GeSe, on which the methods differ far more.", "Polarisations and barriers weren't checked against measurements. In an early sample of these monolayers, r²SCAN+rVV10's barriers differ from the RPA's by 4.6% (4 cases, mostly above, and 8% at worst). A barrier depends steeply on the lattice. Repeats with other shakes and four times the search found no lower form, and moved the relaxed barriers by up to 0.2 meV a cell in SnS, GeSe and In₂Se₃, and 2.5 meV (0.9%) in CuInP₂S₆.", "In an early sample, Quantum ESPRESSO differs from VASP by 0.1% (2 cases, mostly below, and 0.8% at worst) in the polarisation, and 3.0% (2 cases, and 47% at worst) in the barrier. Each such percentage is the sum of the differences' sizes over the sum of the values'. A later case can differ by more than the sample's worst.", "Band edges and gaps weren't checked against measurements. These methods' gaps, HSE06's included, are usually under a free layer's quasiparticle gap."], "verdict": {"r²SCAN+rVV10": "The polar form is a local minimum.", "r²SCAN": "The polar form is a local minimum.", "PBEsol": "The polar form is a local minimum.", "LDA": "The polar form is a local minimum.", "methods_agree_on_whether_it_has_a_stable_polar_form": "yes", "lower_forms": "Another form, listed below or met on the path of reversal, lies under it by at least 12 meV a cell in r²SCAN+rVV10, 13 meV a cell in r²SCAN, 111 meV a cell in PBEsol and 119 meV a cell in LDA."}, "form_relaxed_from_a_polar_start": {"r²SCAN+rVV10": {"lattice_A": [3.782], "thickness_A": 6.23, "polar_shift_A": 0.249}, "r²SCAN": {"lattice_A": [3.797], "thickness_A": 6.22, "polar_shift_A": 0.249}, "PBEsol": {"lattice_A": [3.773], "thickness_A": 6.25, "polar_shift_A": 0.265}, "LDA": {"lattice_A": [3.744], "thickness_A": 6.22, "polar_shift_A": 0.266}, "r²SCAN+rVV10_bonds_A": ["Al: 1 Se at 2.29, 3 S at 2.37", "In: 3 S at 2.51, 3 Se at 2.82"], "polarisation_pC_per_m": {"r²SCAN+rVV10": -16.72, "r²SCAN": -16.54, "PBEsol": -14.89, "LDA": -15.2, "HSE06": -16.84}, "potential's_step_V": {"r²SCAN+rVV10": -1.889, "r²SCAN": -1.868, "PBEsol": -1.682, "LDA": -1.717, "HSE06": -1.902}, "gap_eV": {"r²SCAN+rVV10": 1.626, "r²SCAN": 1.608, "PBEsol": 1.055, "PBEsol with spin–orbit coupling": 0.933, "LDA": 1.054, "HSE06": 1.944}, "valence_and_conduction_edges_against_the_vacuum_above_eV": {"r²SCAN+rVV10": [-6.835, -5.209], "r²SCAN": [-6.83, -5.222], "PBEsol": [-6.429, -5.374], "PBEsol with spin–orbit coupling": [-6.304, -5.371], "LDA": [-6.586, -5.532], "HSE06": [-7.113, -5.169]}, "their_places": {"r²SCAN+rVV10": ["0.12 of the way from Γ to M", "M"], "PBEsol with spin–orbit coupling": ["Γ", "Γ"], "HSE06": ["0.12 of the way from Γ to M", "Γ"]}}, "reversed_form_on_the_same_lattice": {"energy_meV_per_cell": {"r²SCAN+rVV10": 148.7, "r²SCAN": 153.0, "PBEsol": -27.2, "LDA": -25.5, "HSE06": 64.0}, "potential's_step_V": {"r²SCAN+rVV10": 1.561, "r²SCAN": 1.565, "PBEsol": 1.46, "LDA": 1.476, "HSE06": 1.623}, "r²SCAN+rVV10_bonds_A": ["Al: 3 S at 2.41, 3 Se at 2.68", "In: 3 S at 2.49, 1 Se at 2.51"], "gap_eV": {"r²SCAN+rVV10": 1.818, "r²SCAN": 1.809, "PBEsol": 1.39, "PBEsol with spin–orbit coupling": 1.312, "LDA": 1.377, "HSE06": 2.238}, "valence_and_conduction_edges_against_the_vacuum_above_eV": {"r²SCAN+rVV10": [-5.704, -3.887], "r²SCAN": [-5.701, -3.892], "PBEsol": [-5.474, -4.084], "PBEsol with spin–orbit coupling": [-5.395, -4.082], "LDA": [-5.62, -4.244], "HSE06": [-5.959, -3.72]}, "their_places": {"r²SCAN+rVV10": ["0.25 of the way from Γ to M", "Γ"], "PBEsol with spin–orbit coupling": ["Γ", "Γ"], "HSE06": ["0.25 of the way from Γ to M", "Γ"]}}, "other_forms'_energies_on_that_lattice_meV_per_cell": {"with sixfold metals and the middle anion centred (AbCaB)": {"r²SCAN+rVV10": 161.46, "r²SCAN": 211.34, "PBEsol": -21.92, "LDA": -33.93, "HSE06": 166.42}, "with sixfold metals and the middle anion off-centre": {"r²SCAN+rVV10": 92.97, "PBEsol": -62.44, "LDA": -71.65}, "polar, but stacked as AbBaC": {"r²SCAN+rVV10": -12.44, "r²SCAN": -12.54, "PBEsol": -12.89, "LDA": -13.32}}, "other_forms'_energies_on_their_own_lattices_meV_per_cell": {"with sixfold metals and the middle anion centred (AbCaB)": {"r²SCAN+rVV10": 89.61, "r²SCAN": 136.77, "PBEsol": -89.92, "LDA": -99.03}, "with sixfold metals and the middle anion off-centre": {"r²SCAN+rVV10": 43.27, "r²SCAN": 80.1, "PBEsol": -111.25, "LDA": -119.25}, "polar, but stacked as AbBaC": {"r²SCAN+rVV10": -12.48, "r²SCAN": -12.56, "PBEsol": -12.94, "LDA": -13.39}, "with the polarity reversed": {"r²SCAN+rVV10": 126.49, "r²SCAN": 131.51, "PBEsol": -47.61, "LDA": -46.63}}, "reversal_with_the_lattice_held": {"barrier_meV_per_cell": {"r²SCAN+rVV10": 186.82, "r²SCAN": 204.22, "PBEsol": 23.3, "LDA": 20.99, "HSE06": 126.77}, "barrier_back_from_the_reversed_form_meV_per_cell": {"r²SCAN+rVV10": 38.1, "r²SCAN": 51.26, "PBEsol": 50.52, "LDA": 46.47}, "deeper_well": "In PBEsol and LDA this path passes through a deeper well, out of which the climb is greater than the barrier.", "methods_agree_that_the_top_is_above_the_polar_form": "yes", "route": {"r²SCAN+rVV10": "Relaxed along its whole length. On part of it both metals are sixfold. Another band has its top at 187.2 meV.", "r²SCAN": "Relaxed along its whole length. On part of it both metals are sixfold.", "PBEsol": "Relaxed along its whole length. On part of it both metals are sixfold. Another band has its top at 23.3 meV.", "LDA": "Relaxed along its whole length. On part of it both metals are sixfold. Another band has its top at 21.0 meV."}, "r²SCAN+rVV10_path": {"distance_over_all_atoms_A": [0.0, 0.36, 0.72, 1.09, 1.45, 1.81, 2.19, 2.5, 2.87, 3.24, 3.58, 3.97, 4.33, 4.7], "energy_meV_per_cell": [0.0, 9.5, 32.1, 59.3, 81.9, 92.9, 94.3, 114.6, 157.5, 182.7, 186.8, 174.0, 157.0, 148.7], "HSE06_energy_meV_per_cell": [0.0, 8.9, 29.6, 53.6, 71.2, 76.0, 75.2, 92.6, 118.9, 126.8, 119.0, 96.4, 74.1, 64.0], "polar_shift_A": [0.25, 0.24, 0.21, 0.17, 0.1, 0.03, -0.06, -0.12, -0.22, -0.3, -0.37, -0.43, -0.46, -0.47], "potential's_step_V": [-1.89, -1.87, -1.75, -1.57, -1.31, -0.95, -0.46, -0.09, 0.51, 0.95, 1.22, 1.43, 1.53, 1.56], "bonds_at_the_top_A": ["Al: 1 S at 2.36, 1 S at 2.43, 1 S at 2.44, 1 Se at 2.64, 1 Se at 2.65, 1 Se at 2.87", "In: 1 S at 2.47, 2 S at 2.51, 1 Se at 2.52"], "largest_force_left_at_the_top_eV_per_A": 0.019}}, "other_forms_in_larger_cells": {"search": "The learned potential PET-MAD relaxed 96 shaken starts in cells of 1×1, 2×1, 1×2, 3×1 and 2×2, on the polar form's lattice. r²SCAN+rVV10 then roughly relaxed its lowest other forms, which can lead back to one that is listed above.", "r²SCAN+rVV10": [{"cell": "2×2", "energy_over_the_polar_form_meV_per_cell": 27.0, "space_group_within_0.1_A": "Cm", "size_of_its_step_V": 0.13, "thickness_A": 6.75}, {"cell": "1×1", "energy_over_the_polar_form_meV_per_cell": -12.0, "space_group_within_0.1_A": "P3m1", "size_of_its_step_V": 1.88, "thickness_A": 6.23}]}, "r²SCAN+rVV10_structure_relaxed_from_a_polar_start": {"cell_A": [[3.2755, -1.8911, 0.0], [3.2755, 1.8911, 0.0], [0.0, 0.0, 21.0]], "fractional_positions": {"S": "0.0000 0.0000 0.3516; 0.0000 0.0000 0.6483", "Al": "0.3333 0.3333 0.3950", "Se": "0.3333 0.3333 0.5039", "In": "0.6667 0.6667 0.5891"}}, "run_times": ["r²SCAN+rVV10 relaxation in VASP, 9 runs (5 atoms): 125 to 582 s each on 8 vCPUs (AMD EPYC, Intel Xeon).", "r²SCAN+rVV10 single point and bands in VASP, 2 runs (5 atoms): 107 to 129 s each on 16 vCPUs (AMD EPYC, Intel Xeon).", "r²SCAN+rVV10 relaxation in VASP, 15 runs (5 atoms): 94 to 1,884 s each on 16 vCPUs (AMD EPYC, Intel Xeon).", "r²SCAN+rVV10 elastic band in VASP, 3 runs (5 atoms): 1,032 to 2,133 s each on 32 vCPUs (AMD EPYC, Intel Xeon).", "r²SCAN relaxation in VASP, 8 runs (5 atoms): 89 to 562 s each on 8 vCPUs (AMD EPYC, Intel Xeon).", "r²SCAN single point and bands in VASP, 2 runs (5 atoms): 77 to 105 s each on 16 vCPUs (AMD EPYC).", "r²SCAN relaxation in VASP, 12 runs (5 atoms): 351 to 1,840 s each on 16 vCPUs (AMD EPYC, Intel Xeon).", "r²SCAN elastic band in VASP, 2 runs (5 atoms): 585 to 1,869 s each on 32 vCPUs (AMD EPYC, Intel Xeon).", "PBEsol relaxation in VASP, 19 runs (5 atoms): 32 to 1,331 s each on 8 vCPUs (AMD EPYC, Intel Xeon).", "PBEsol single point and bands in VASP, 2 runs (5 atoms): 44 to 68 s each on 8 vCPUs (AMD EPYC, Intel Xeon).", "PBEsol single point and bands with spin–orbit coupling in VASP, 2 runs (5 atoms): 146 to 261 s each on 16 vCPUs (AMD EPYC).", "PBEsol elastic band in VASP, 3 runs (5 atoms): 1,002 to 1,860 s each on 32 vCPUs (AMD EPYC, Intel Xeon).", "LDA relaxation in VASP, 20 runs (5 atoms): 42 to 1,863 s each on 8 vCPUs (AMD EPYC, Intel Xeon).", "LDA single point and bands in VASP, 2 runs (5 atoms): 80 to 88 s each on 8 vCPUs (AMD EPYC).", "LDA elastic band in VASP, 2 runs (5 atoms): 814 to 1,378 s each on 32 vCPUs (AMD EPYC, Intel Xeon).", "HSE06 single point in VASP, 17 runs (5 atoms): 244 to 1,967 s each on 32 vCPUs (AMD EPYC, Intel Xeon).", "r²SCAN+rVV10 single points with spin in VASP (5 atoms): 444 s on 16 vCPUs (AMD EPYC).", "r²SCAN+rVV10 single points with spin in VASP (5 atoms): 301 s on 8 vCPUs (Intel Xeon).", "a search for other forms with the learned potential PET-MAD (20 atoms): 94 s on 16 vCPUs (Intel Xeon).", "r²SCAN+rVV10 relaxation in VASP (20 atoms): 374 s on 32 vCPUs (AMD EPYC).", "r²SCAN+rVV10 single points in VASP (20 atoms): 152 s on 16 vCPUs (AMD EPYC).", "r²SCAN+rVV10 single points in VASP (5 atoms): 38 s on 8 vCPUs (AMD EPYC)."]}